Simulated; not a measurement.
{"formula": "YIr3Si2", "space_group": "P6/mmm", "property": "relaxed structure and formation energy", "method": {"name": "r²SCAN", "program": "our DFT code", "known_error": "On alloys and other crystals with few anions or none in our tests, it missed measured formation enthalpies by 0.05 eV per atom and volumes by 1.5% on average. Its competing phases and elements may have used any of our builds. Put on one zero, their energies agreed within 0.13 meV per atom in nine of ten, but about one magnetic run in fifty ended in another state."}, "notes": ["A learned potential took the relaxation's first steps, and DFT finished it. No distortion of lower symmetry was looked for, except any that an order of spins or orbitals brings, so the crystal may be unstable against one.", "The values with spin–orbit coupling rest on a further run, with no atom moved. All the others leave it out. In our tests on six compounds, our DFT code and VASP differed by 0.01 eV per atom on average in the coupling's effect on the formation energy.", "The hull is built from a list of measured and predicted phases of these elements, in the same method. Most of those were relaxed by a learned potential and then loosely by DFT, which in a few left the potential's cell as it was.", "In our tests the cohesive energies of 22 transition metals missed by 0.4 eV per atom on average, and a compound carries its elements' errors in proportion.", "The states at the Fermi level are averaged over about 0.1 eV.", "The formation energy is relative to hcp Y (ferromagnetic in r²SCAN, unlike the real metal; the moments lower that metal by about 40 meV per Y atom), fcc Ir and diamond Si."], "values": {"formation_energy_eV_per_atom": -1.007, "energy_above_hull_meV_per_atom": 68, "cohesive_energy_eV_per_atom": 6.81, "band_gap_eV": 0.0, "states_at_fermi_level_per_eV_per_atom": 0.3, "unenhanced_sommerfeld_coefficient_mJ_per_K2_per_mol_of_atoms": 0.7, "density_g_per_cm3": 12.39, "volume_Å3_per_atom": 16.12, "magnetic_order": "none", "formation_energy_with_spin_orbit_eV_per_atom": -0.982, "band_gap_with_spin_orbit_eV": 0.0, "states_at_fermi_level_with_spin_orbit_per_eV_per_atom": 0.31, "dimensions_of_bonding": 3, "is_polar": false, "nearest_neighbours_Å": {"Ir–Si": 2.43, "Y–Si": 3.19}, "neighbours": {"Y": "6 Si at 3.19 Å, 12 Ir at 3.31 Å and 2 Y at 3.66 Å", "Ir": "4 Si at 2.43 Å, 4 Ir at 2.76 Å and 4 Y at 3.31 Å", "Si": "6 Ir at 2.43 Å, 3 Y at 3.19 Å and 3 Si at 3.19 Å"}, "lowest_mixture_of_other_formulas": [{"formula": "Y5Ir19Si12", "space_group": "P-62m", "share_of_atoms": 0.667, "formation_energy_eV_per_atom": -1.039, "structure_is_by_analogy": true}, {"formula": "YIr2Si2", "space_group": "I4/mmm", "share_of_atoms": 0.185, "formation_energy_eV_per_atom": -1.175, "structure_is_from": "the Materials Project"}, {"formula": "YIr2Si", "space_group": "I4_1/amd", "share_of_atoms": 0.148, "formation_energy_eV_per_atom": -1.115, "structure_is_by_analogy": true}], "energy_above_that_mixture_meV_per_atom": 68}, "structure": {"cell": {"a": 5.52, "c": 3.664}, "sites": [["Y", "1a", 0, 0, 0], ["Ir", "3g", 0.5, 0, 0.5], ["Si", "2c", "1/3", "2/3", 0]], "relaxed_in": "r²SCAN", "before_relaxation": {"source": "a calculated one from the Alexandria database", "space_group": "P6/mmm", "cell": {"a": 5.546, "c": 3.701}, "sites": [["Y", "1a", 0, 0, 0], ["Ir", "3g", 0.5, 0, 0.5], ["Si", "2c", "1/3", "2/3", 0]]}}, "notes_on_the_results": {"notes": ["Another structure of this formula, one built by analogy with a form of CeIr₃Si₂, in space group Imma, lies 37 meV per atom below the crystal. That structure has a formation energy of −1.044 eV per atom and 16.0 Å³ per atom, and is listed with 12 atoms in its primitive cell. On its own mesh of k-points, that structure's gap is zero in r²SCAN.", "No lower state came from starting with parallel spins."]}, "run_times": {"relaxation_and_ground_state": ["The learned potential PET-MAD, first guess at the structure, which DFT may not use (6 atoms): 11 s on 4 vCPUs (AMD EPYC).", "Our DFT code, r²SCAN single point, 5 runs (6 atoms): from 6 s (490 k-points, light settings) to 14 s (490 k-points, spin-polarised, light settings) on 4 vCPUs (Intel Xeon), summing to 51 s.", "Our DFT code, r²SCAN relaxation (6 atoms, 490 k-points, 5 steps): 11 s on 4 vCPUs (Intel Xeon).", "Our DFT code, r²SCAN relaxation (6 atoms, 1,134 k-points, 4 steps): 6 s on 16 vCPUs (AMD EPYC).", "Our DFT code, r²SCAN single point with band energies (6 atoms, 539 k-points, bands at 190 k-points): 12 s on 4 vCPUs (Intel Xeon).", "Our DFT code, r²SCAN single point with density of states (6 atoms, 216 k-points, 1,728-point k-mesh for the density of states): 17 s on 4 vCPUs (Intel Xeon).", "Our DFT code, r²SCAN+SOC single point with density of states (6 atoms, 216 k-points, 1,728-point k-mesh for the density of states): 11 s on 16 vCPUs (AMD EPYC).", "Together these used 11 vCPU-minutes."]}}